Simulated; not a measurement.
{"formula": "Ni2Au8Zn", "space_group": "C2/m", "property": "relaxed structure and formation energy", "method": {"name": "r²SCAN", "program": "our DFT code", "known_error": "On magnetic metals in our tests, it missed measured formation enthalpies by 0.08 eV per atom and volumes by 2% on average. Its competing phases and elements may have used any of our builds. Put on one zero, their energies agreed within 0.13 meV per atom in nine of ten, but about one magnetic run in fifty ended in another state."}, "notes": ["A learned potential took the relaxation's first steps, and DFT finished it. No distortion of lower symmetry was looked for, except any that an order of spins or orbitals brings, so the crystal may be unstable against one.", "The values with spin–orbit coupling rest on a further run, with no atom moved and the spins started along c. All the others leave it out. In our tests on six compounds, our DFT code and VASP differed by 0.01 eV per atom on average in the coupling's effect on the formation energy.", "The hull is built from a list of measured and predicted phases of these elements, in the same method. Most of those were relaxed by a learned potential and then loosely by DFT, which in a few left the potential's cell as it was.", "In our tests the cohesive energies of 22 transition metals missed by 0.4 eV per atom on average, and a compound carries its elements' errors in proportion.", "The states at the Fermi level are averaged over about 0.1 eV.", "A label such as Au1 counts that element's sites, in the structure's order.", "The formation energy is relative to ferromagnetic fcc Ni, fcc Au and hcp Zn.", "Our list of phases has no other structure of this formula, so none was compared."], "caution": "Some of these results are doubtful; see the notes after them.", "structure": {"cell": {"a": 13.959, "b": 4.128, "c": 6.433, "beta": 108.78}, "sites": [["Ni", "4i", 0.2745, 0, 0.3642], ["Au", "4i", 0.1024, 0, 0.4597], ["Au", "4i", 0.1794, 0, 0.9257], ["Au", "4i", 0.3544, 0, 0.7954], ["Au", "4i", 0.4535, 0, 0.2697], ["Zn", "2a", 0, 0, 0]], "relaxed_in": "r²SCAN", "before_relaxation": {"source": "a calculated one from the Alexandria database", "space_group": "C2/m", "cell": {"a": 14.242, "b": 4.143, "c": 6.475, "beta": 107.73}, "sites": [["Ni", "4i", 0.2737, 0, 0.365], ["Au", "4i", 0.1014, 0, 0.4597], ["Au", "4i", 0.1802, 0, 0.9231], ["Au", "4i", 0.3554, 0, 0.7969], ["Au", "4i", 0.4532, 0, 0.2691], ["Zn", "2a", 0, 0, 0]]}}, "values": {"formation_energy_eV_per_atom": 0.009, "energy_above_hull_meV_per_atom": 64, "cohesive_energy_eV_per_atom": 3.46, "band_gap_eV": 0.0, "states_at_fermi_level_per_eV_per_atom": 0.45, "unenhanced_sommerfeld_coefficient_mJ_per_K2_per_mol_of_atoms": 1.06, "density_g_per_cm3": 16.64, "volume_Å3_per_atom": 15.95, "magnetic_order": "antiferromagnetic", "kind_of_order_is_decided_in_this_method": false, "net_moment_μB_per_formula_unit": 0.0, "formation_energy_with_spin_orbit_eV_per_atom": -0.003, "band_gap_with_spin_orbit_eV": 0.0, "states_at_fermi_level_with_spin_orbit_per_eV_per_atom": 0.45, "dimensions_of_bonding": 3, "is_polar": false, "nearest_neighbours_Å": {"Ni–Au": 2.64, "Au–Zn": 2.7}, "neighbours": {"Ni": "10 Au at 2.64 to 2.99 Å and 2 Ni at 2.92 Å [cuboctahedron]", "Au1": "3 Ni (1 at 2.66 and 2 at 2.69 Å), 8 Au at 2.82 to 3.07 Å and 1 Zn at 2.84 Å", "Au2": "1 Zn at 2.70 Å, 3 Ni (1 at 2.70 and 2 at 2.99 Å) and 8 Au at 2.79 to 2.87 Å [cuboctahedron]", "Au3": "3 Ni (1 at 2.64 and 2 at 2.71 Å), 7 Au at 2.82 to 2.92 Å and 2 Zn at 2.90 Å [cuboctahedron]", "Au4": "1 Ni at 2.76 Å, 9 Au at 2.79 to 2.96 Å and 2 Zn at 2.90 Å [cuboctahedron]", "Zn": "12 Au (2 at 2.70, 2 at 2.84 and 8 at 2.90 Å) [cuboctahedron]"}, "shortest_distances_of_other_pairs_Å": {"Ni–Zn": 3.79}, "lowest_mixture_of_other_formulas": [{"formula": "Au", "share_of_atoms": 0.455}, {"formula": "Au3Zn", "space_group": "Cmce", "share_of_atoms": 0.364, "formation_energy_eV_per_atom": -0.149, "structure_is_from": "the Materials Project"}, {"formula": "Ni", "share_of_atoms": 0.182}], "energy_above_that_mixture_meV_per_atom": 64}, "notes_on_the_results": {"notes": ["The magnetic order is undecided, since the lowest states are too close to rank with confidence. Only some starts reach its moments, and DFT often gives such a metal moments that the real one lacks, so this one's may not be real."]}, "run_times": {"relaxation_and_ground_state": ["The learned potential PET-OMat, first guess at the structure, which DFT may not use (11 atoms): 8 s on 4 vCPUs (AMD EPYC).", "Our DFT code, r²SCAN single point, 6 runs (11 atoms): from 19 s (240 k-points, light settings) to 37 s (72 k-points, spin-polarised) on 4 vCPUs (Intel Xeon), summing to 2.3 min.", "Our DFT code, r²SCAN single point, 19 runs: from 17 s (11 atoms, 200 k-points, spin-polarised, light settings) to 3.2 min (22 atoms, 288 k-points, spin-polarised) on 16 vCPUs, summing to 21 min.", "Our DFT code, r²SCAN relaxation, 5 runs: from 17 s (11 atoms, 243 k-points, 6 steps) to 5.2 min (22 atoms, 288 k-points, spin-polarised, 5 steps) on 16 vCPUs (Intel Xeon), summing to 11 min.", "Our DFT code, r²SCAN single point with band energies (22 atoms, 288 k-points, bands at 373 k-points, spin-polarised): 8.1 min on 16 vCPUs (Intel Xeon).", "Our DFT code, r²SCAN single point with density of states (22 atoms, 4×4×4 k-mesh, 8×8×8 k-mesh for the density of states, spin-polarised): 2.6 min on 16 vCPUs (Intel Xeon).", "Our DFT code, r²SCAN+SOC single point with density of states (22 atoms, 4×4×4 k-mesh, 8×8×8 k-mesh for the density of states): 13 min on 16 vCPUs (Intel Xeon).", "Together these used 15 vCPU-hours."]}}